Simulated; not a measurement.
{"formula": "Nb3GeB", "space_group": "Cmcm", "property": "relaxed structure and formation energy", "method": {"name": "r²SCAN", "program": "dft", "known_error": "On alloys and other crystals with few anions or none in our tests, it missed measured formation enthalpies by 0.05 eV per atom and volumes by 1.5% on average. Its competing phases and elements may have used any of our builds. Put on one zero, their energies agreed within 0.13 meV per atom in nine of ten, but about one magnetic run in fifty ended in another state."}, "notes": ["A learned potential took the relaxation's first steps, and DFT finished it. No distortion of lower symmetry was looked for, except any that an order of spins or orbitals brings, so the crystal may be unstable against one.", "The hull is built from a list of measured and predicted phases of these elements, in the same method. Most of those were relaxed by a learned potential and then loosely by DFT, which in a few left the potential's cell as it was.", "In our tests the cohesive energies of 22 transition metals missed by 0.4 eV per atom on average, and a compound carries its elements' errors in proportion.", "The states at the Fermi level are averaged over about 0.1 eV.", "A label such as Nb1 counts that element's sites, in the structure's order.", "The formation energy is relative to bcc Nb, diamond Ge and α-rhombohedral B.", "Our list of phases has no other structure of this formula, so none was compared."], "structure": {"cell": {"a": 3.423, "b": 10.44, "c": 8.54}, "sites": [["Nb", "4c", 0, 0.053, 0.25], ["Nb", "8f", 0, 0.3628, 0.0567], ["Ge", "4c", 0, 0.7456, 0.25], ["B", "4a", 0, 0, 0]], "relaxed_in": "r²SCAN", "before_relaxation": {"source": "a calculated one from the Open Quantum Materials Database", "space_group": "Cmcm", "cell": {"a": 3.427, "b": 10.534, "c": 8.552}, "sites": [["Nb", "4c", 0, 0.0544, 0.25], ["Nb", "8f", 0, 0.3635, 0.0556], ["Ge", "4c", 0, 0.7462, 0.25], ["B", "4a", 0, 0, 0]]}}, "values": {"formation_energy_eV_per_atom": -0.591, "energy_above_hull_meV_per_atom": 77, "cohesive_energy_eV_per_atom": 6.46, "band_gap_eV": 0.0, "states_at_fermi_level_per_eV_per_atom": 0.31, "unenhanced_sommerfeld_coefficient_mJ_per_K2_per_mol_of_atoms": 0.74, "density_g_per_cm3": 7.88, "volume_Å3_per_atom": 15.26, "magnetic_order": "none", "dimensions_of_bonding": 3, "is_polar": false, "nearest_neighbours_Å": {"Nb–B": 2.21, "Nb–Ge": 2.64}, "neighbours": {"Nb1": "2 B at 2.21 Å (151° apart), 3 Ge (2 at 2.64 and 1 at 3.21 Å) and 10 Nb (4 at 3.10, 4 at 3.25 and 2 at 3.42 Å)", "Nb2": "2 B at 2.28 Å (97° apart), 3 Ge (2 at 2.67 and 1 at 2.85 Å) and 10 Nb at 3.02 to 3.42 Å", "Ge": "9 Nb (8 at 2.64 to 2.85 and 1 at 3.21 Å)", "B": "6 Nb (2 at 2.21 and 4 at 2.28 Å) [BNb₆ octahedron, angles 83 to 97°]"}, "shortest_distances_of_other_pairs_Å": {"Ge–Ge": 3.42}, "lowest_mixture_of_other_formulas": [{"formula": "Nb5GeB2", "space_group": "I4/mcm", "share_of_atoms": 0.533, "formation_energy_eV_per_atom": -0.674, "structure_is_by_analogy": true}, {"formula": "Nb10Ge6B", "space_group": "P-31m", "share_of_atoms": 0.378, "formation_energy_eV_per_atom": -0.617, "structure_is_by_analogy": true}, {"formula": "NbB", "space_group": "Cmcm", "share_of_atoms": 0.089, "formation_energy_eV_per_atom": -0.851, "structure_is_from": "the Materials Project"}], "energy_above_that_mixture_meV_per_atom": 77}, "notes_on_the_results": {"notes": ["No lower state came from starting with parallel spins."]}, "run_times": {"relaxation_and_ground_state": ["The learned potential PET-MAD, first guess at the structure, which DFT may not use (10 atoms): 15 s on 4 vCPUs (AMD EPYC).", "r²SCAN single point, 5 runs (10 atoms): from 11 s (240 k-points, light settings) to 21 s (576 k-points) on 4 vCPUs (AMD EPYC), summing to 79 s.", "r²SCAN relaxation, 2 runs (10 atoms): 11 s (288 k-points, 6 steps) and 14 s (576 k-points, 4 steps) on 16 vCPUs (AMD EPYC).", "r²SCAN single point with band energies (10 atoms, 288 k-points, bands at 274 k-points): 10 s on 16 vCPUs (AMD EPYC).", "Together these used 16 vCPU-minutes."]}}